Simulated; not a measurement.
{"formula": "Ba3SnAs3", "space_group": "Pnma", "property": "relaxed structure and formation energy", "method": {"name": "r²SCAN+rVV10", "program": "dft"}, "notes": ["A learned potential took the relaxation's first steps, and DFT finished it. No distortion of lower symmetry was looked for, except any that an order of spins or orbitals brings, so the crystal may be unstable against one.", "The values with spin–orbit coupling rest on a further run, with no atom moved. All the others leave it out.", "The hull is built from a list of measured and predicted phases of these elements, in the same method. Most of those were relaxed by a learned potential and then loosely by DFT, which in a few left the potential's cell as it was.", "The states at the Fermi level are averaged over about 0.1 eV.", "A label such as Ba1 counts that element's sites, in the structure's order.", "The formation energy is relative to bcc Ba, grey Sn and grey As."], "values": {"formation_energy_eV_per_atom": -1.155, "energy_above_hull_meV_per_atom": 24, "cohesive_energy_eV_per_atom": 3.92, "band_gap_eV": 0.0, "states_at_fermi_level_per_eV_per_atom": 0.07, "unenhanced_sommerfeld_coefficient_mJ_per_K2_per_mol_of_atoms": 0.16, "density_g_per_cm3": 5.34, "volume_Å3_per_atom": 33.56, "magnetic_order": "none", "formation_energy_with_spin_orbit_eV_per_atom": -1.155, "band_gap_with_spin_orbit_eV": 0.0, "states_at_fermi_level_with_spin_orbit_per_eV_per_atom": 0.07, "dimensions_of_bonding": 3, "is_polar": false, "nearest_neighbours_Å": {"Sn–As": 2.69, "Ba–As": 3.2}, "neighbours": {"Ba1": "6 As at 3.20 to 3.52 Å [BaAs₆ octahedron, uneven bonds, angles 80 to 96°]", "Ba2": "6 As at 3.25 to 3.87 Å, 2 Sn at 3.66 Å and 1 Ba at 3.81 Å [BaAs₆ octahedron, uneven bonds, angles 73 to 116°; 1 more As at 4.62 Å]", "Ba3": "6 As at 3.25 to 3.94 Å and 3 Sn (1 at 3.65 and 2 at 3.95 Å) [BaAs₆ octahedron, uneven bonds, angles 82 to 99°]", "Sn": "4 As (1 at 2.69, 1 at 2.73 and 2 at 2.76 Å) [SnAs₄, with angles of 100, 105, 107 and 129°]", "As1": "2 Sn at 2.76 Å (129° apart) and 6 Ba at 3.25 to 3.87 Å", "As2": "1 Sn at 2.69 Å and 6 Ba (5 at 3.20 to 3.36 and 1 at 3.94 Å)", "As3": "1 Sn at 2.73 Å and 6 Ba (2 at 3.35, 2 at 3.50 and 2 at 3.52 Å)"}, "lowest_mixture_of_other_formulas": [{"formula": "Ba14Sn3As12", "space_group": "R3", "share_of_atoms": 0.592, "formation_energy_eV_per_atom": -1.263, "structure_is_by_analogy": true}, {"formula": "Ba3Sn2As4", "space_group": "P2_1/c", "share_of_atoms": 0.276, "formation_energy_eV_per_atom": -1.022, "structure_is_from": "the Materials Project"}, {"formula": "Ba5Sn2As6", "space_group": "Pbam", "share_of_atoms": 0.133, "formation_energy_eV_per_atom": -1.119, "structure_is_by_analogy": true}], "energy_above_that_mixture_meV_per_atom": 23}, "structure": {"cell": {"a": 13.445, "b": 4.976, "c": 14.046}, "sites": [["Ba", "4c", 0.0763, 0.25, 0.1081], ["Ba", "4c", 0.2815, 0.25, 0.2953], ["Ba", "4c", 0.3597, 0.25, 0.9923], ["Sn", "4c", 0.0499, 0.25, 0.6933], ["As", "4c", 0.0301, 0.25, 0.3437], ["As", "4c", 0.0911, 0.25, 0.8809], ["As", "4c", 0.2385, 0.25, 0.6215]], "relaxed_in": "r²SCAN+rVV10", "before_relaxation": {"source": "a calculated one from the Alexandria database", "space_group": "Pnma", "cell": {"a": 13.753, "b": 4.997, "c": 14.348}, "sites": [["Ba", "4c", 0.0763, 0.25, 0.1079], ["Ba", "4c", 0.2829, 0.25, 0.2966], ["Ba", "4c", 0.3627, 0.25, 0.9977], ["Sn", "4c", 0.0481, 0.25, 0.6952], ["As", "4c", 0.0352, 0.25, 0.3438], ["As", "4c", 0.0892, 0.25, 0.8819], ["As", "4c", 0.2356, 0.25, 0.6232]]}}, "notes_on_the_results": {"notes": ["Through its 6 As, Ba1 shares faces with 3 Ba, edges with 4 Ba and 2 Sn, and corners with 13 Ba (Ba–As–Ba 114 to 160°) and 3 Sn. Through its 6 As, Ba2 shares faces with 3 Ba and 2 Sn, edges with 4 Ba, and corners with 13 Ba (Ba–As–Ba 114 to 160°) and 2 Sn. Through its 6 As, Ba3 shares faces with 2 Ba, edges with 6 Ba and 3 Sn, and corners with 12 Ba (Ba–As–Ba 120 to 151°) and 3 Sn. Through its 4 As, Sn shares faces with 2 Ba, edges with 5 Ba, and corners with 8 Ba and 2 Sn (Sn–As–Sn 129°).", "The crystal lies 24 meV per atom above another structure of this formula, one built by analogy in space group P2_1/c. That structure has a formation energy of −1.179 eV per atom and 33.5 Å³ per atom, and is listed with 28 atoms in its primitive cell. On its own mesh of k-points, that structure's gap is 1.0 eV in r²SCAN+rVV10.", "No moments survive from a start with parallel spins."], "on_the_method": {"known_error": "On compounds with a large volume per atom in our tests, it missed measured formation enthalpies by 0.06 eV per atom and volumes by 1.7% on average. Its competing phases and elements may have used any of our builds. Put on one zero, their energies agreed within 0.13 meV per atom in nine of ten, but about one magnetic run in fifty ended in another state."}}, "run_times": {"relaxation_and_ground_state": ["The learned potential PET-MAD, first guess at the structure, which DFT may not use (28 atoms): 14 s on 4 vCPUs (AMD EPYC).", "r²SCAN+rVV10 single point, 4 runs (28 atoms): from 15 s (40 k-points, light settings) to 30 s (96 k-points) on 16 vCPUs (Intel Xeon), summing to 90 s.", "r²SCAN+rVV10 relaxation (28 atoms, 40 k-points, 6 steps): 56 s on 16 vCPUs (Intel Xeon).", "r²SCAN+rVV10 single point with band energies (28 atoms, 48 k-points, bands at 65 k-points): 49 s on 16 vCPUs (Intel Xeon).", "r²SCAN+rVV10 single point with density of states (28 atoms, 24 k-points, 192-point k-mesh for the density of states): 57 s on 16 vCPUs (Intel Xeon).", "r²SCAN+rVV10+SOC single point with density of states (28 atoms, 24 k-points, 192-point k-mesh for the density of states): 59 s on 16 vCPUs (AMD EPYC).", "Together these used 84 vCPU-minutes."]}}